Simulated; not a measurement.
{"formula": "Ag2Au9Sb", "space_group": "P4/mmm", "property": "Bader charges", "method": {"name": "r²SCAN, with Bader's analysis of the density", "program": "our DFT code", "known_error": "In our tests on over 100 crystals, our DFT code's and VASP's mean charges of an element differed by 0.01 e in the median, and by about 0.3 e at most, in perchlorates, where our DFT code's match a calculation with all the electrons."}, "notes": ["Sites are numbered by element in the order of the structure's list, and are given only where an element's atoms differ by 0.05 e or more.", "A Bader charge is not an oxidation state: in a salt it's usually smaller, and in an alloy it also counts how the atoms share the space.", "Our own script averages the atoms' charges, and gives any maximum of the density on a bond between two like atoms of a non-metal or metalloid to those atoms.", "Electrons between the atoms, as in an electride, count as an atom's unless the density has a maximum there.", "The values leave out spin–orbit coupling."], "structure": {"cell": {"a": 4.157, "c": 12.581}, "sites": [["Ag", "2g", 0, 0, 0.339], ["Au", "1c", 0.5, 0.5, 0], ["Au", "2e", 0, 0.5, 0.5], ["Au", "2h", 0.5, 0.5, 0.3396], ["Au", "4i", 0, 0.5, 0.1775], ["Sb", "1a", 0, 0, 0]], "relaxed_in": "r²SCAN", "starting_structure": "a calculated one from the Alexandria database"}, "values": {"mean_charges_e": {"Ag": 0.31, "Au": -0.13, "Sb": 0.59}, "charges_of_unlike_sites_e": {"Au1": -0.23, "Au2": -0.1, "Au3": -0.09, "Au4": -0.15}, "mean_basin_volumes_Å3": {"Ag": 15.2, "Au": 18.6, "Sb": 19.2}}, "ground_state": {"method": "r²SCAN", "program": "our DFT code", "energy_above_hull_meV_per_atom": 52, "magnetic_order": "none"}, "run_times": {"this_property": ["Our DFT code, r²SCAN single point with Bader charges (12 atoms, 392 k-points): 47 s on 4 vCPUs (Intel Xeon)."]}}